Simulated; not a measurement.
{"formula": "SrAu5Si2", "space_group": "Immm", "property": "Mössbauer parameters", "of": {"nucleus": "197Au"}, "method": {"name": "r²SCAN", "program": "dft", "known_error": "Those of linear gold(I) were 11 to 38% too small, and those of square-planar gold(III) up to 1.9 mm/s off, most of all where the measured one is near zero."}, "notes": ["Spin–orbit coupling is left out, which can move the gradients at and beside Au. In our tests it moved some heavy elements' by next to nothing, and Bi's in Bi₂Se₃ by over half.", "Where the asymmetry is near 1, the signs and Vzz's axis say little.", "The line was fitted to shifts from −1.47 to +2.45 mm/s, so one outside that range may be further off."], "values": {"sites": {"Au1": {"isomer_shift_mm_per_s": null, "quadrupole_splitting_mm_per_s": -3.24, "Vzz_1e21_V_per_m2": -26.8, "asymmetry": 0.95, "Vzz_axis": "along c (towards a neighbouring Si)"}, "Au2": {"isomer_shift_mm_per_s": null, "quadrupole_splitting_mm_per_s": -1.59, "Vzz_1e21_V_per_m2": -14.8, "asymmetry": 0.26, "Vzz_axis": "at 21° to its shortest bond (to Si)"}}}, "structure": {"cell": {"a": 4.391, "b": 7.12, "c": 10.059}, "sites": [["Sr", "2a", 0, 0, 0], ["Au", "2d", 0.5, 0, 0.5], ["Au", "8l", 0, 0.2003, 0.3529], ["Si", "4j", 0.5, 0, 0.2562]], "relaxed_in": "r²SCAN", "starting_structure": "a calculated one from the Open Quantum Materials Database"}, "ground_state": {"method": "r²SCAN", "program": "dft", "energy_above_hull_meV_per_atom": 23, "magnetic_order": "none"}, "notes_on_the_results": {"notes": ["The parameters are for atoms at rest. Velocities are for the γ ray of 77.3 keV. The splitting has the sign of eQVzz, for the ground level's tabulated quadrupole moment Q of +547 mb (Stone, IAEA, INDC(NDS)-0833, 2021). A site's number counts its element's sites in the structure's order.", "At Au1 the isomer shift comes out as +2.08 mm/s.", "At Au2 the isomer shift comes out as +2.48 mm/s.", "By Löwdin's projections in the DFT code, Au1's d orbitals hold 9.66 electrons, and dxy + dx²−y² − (dxz + dyz)/2 − dz² is +0.15, with z along the axis of Vzz; Au2's d orbitals hold 9.65 electrons, and dxy + dx²−y² − (dxz + dyz)/2 − dz² is +0.09, with z along the axis of Vzz. These counts move charge from anions to cations, so they compare only between sites with like neighbours, and to about 0.03 electron. A positive imbalance makes Vzz more positive, but uneven p orbitals, which aren't counted, often outweigh it.", "The isomer shift is against a source in Pt, from the density at the nucleus by a straight line that is fitted to the measured shifts of 12 sites. It misses those by nearly a fifth of their range, so the shift isn't given as a value."]}, "run_times": {"this_property": ["r²SCAN single point with electric field gradients (8 atoms, 2,560 k-points): 2.8 min on 4 vCPUs (Intel Xeon).", "r²SCAN single point with electric field gradients on a coarser k-mesh as a check (8 atoms, 1,215 k-points): 21 s on 4 vCPUs (AMD EPYC).", "r²SCAN single point (8 atoms, 576 k-points): 33 s on 4 vCPUs (AMD EPYC).", "Together these used 15 vCPU-minutes."]}}